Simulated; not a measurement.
{"material": "P2₁/m MoTe₂(001) on P-3m1 Ni₂In₃(01-11)", "family": "joints between two conductors", "design": {"substrate": "Ni2In3", "film": "MoTe2 P2_1/m", "fit": 1}, "method": "One abrupt interface between two stoichiometric slabs in vacuum, at 0 K, with the film strained to the substrate. Indices are on the axes of each space group's standard setting. Each crystal was relaxed beforehand in r²SCAN+rVV10 in VASP. The learned potential PET-MAD ranked its faces and endings, and with D3 chose the arrangement, and but for magnetic metals and some other magnets set the film's thinning and inner displacements and each slab's far face, which DFT holds as they are. r²SCAN+rVV10 in our DFT code (PAW, 480 eV, dipole correction) relaxed up to 6 Å on each side of the interface, and the same atoms of each slab alone, for up to three pairs of endings. The values are those of the pair with the highest work of separation less the cost of its two cuts, which is the potential's less what the bare slabs gain in DFT.", "check_against_measurements": {"summary": "The works were compared with published values for 30 pairs. The 6 pairs of solid elements, whose values rest on estimated surface energies, were 0.27 J/m² off (root mean square), but the 24 of a metal on a carbide, nitride or boride, mostly measured as liquid drops and then raised by 28% (the median by which the solid metals' calculated surface energies exceed their liquids' measured surface tensions), were 1.3 J/m² too high on average, and their differences hardly beat predicting none (1.15 against 1.26 J/m²). The work functions of 41 faces, nearly all of elements, were 0.31 eV off, and 0.11 eV too low on average. Works between other compounds, and the distance, are unchecked. About a fifth of the library was added after this comparison: most of its magnets, ordered alloys and semimetals, every crystal of over 24 atoms, and those with Pr, Nd or a noble gas.", "properties": {"work of separation": {"bar": "missed, with an error in a change of 1.18 J/m², against a bar of 0.45 and 1.44 for predicting no change", "least_change_taken_as_resolved": "1.45 J/m²"}, "contact potential": {"bar": "missed, with an error in a change of 0.41 eV, against a bar of 0.30 and 0.82 for predicting no change", "least_change_taken_as_resolved": "0.45 eV"}}}, "warnings": ["Nothing tests how far the two crystals would react in time, or whether this interface could be grown. Other faces, endings or oxygen contents can give very different values."], "caution": "Some of these results are doubtful; see the notes after them.", "substrate": {"formula": "Ni2In3", "space_group": "P-3m1", "lattice_lengths_A": [4.377, 4.377, 5.264], "face": "(01-11)", "cells_in_the_ending": 1, "outer_planes_before_relaxing": "In, Ni at 0.4 Å, In at 1.0 Å, Ni at 1.6 Å", "on_the_relaxed_bare_face": "each element's outermost atom lies at a depth of 0.0 Å for In and 0.4 Å for Ni", "bare_work_function_eV": 4.3}, "film": {"formula": "MoTe2", "space_group": "P2_1/m", "lattice_lengths_A": [6.331, 3.497, 14.167], "face": "(001)", "cells_in_the_ending": 1, "outer_planes_before_relaxing": "Te, Te at 0.6 Å, Mo₂ at 2.1 Å", "on_the_relaxed_bare_face": "each element's outermost atom lies at a depth of 0.0 Å for Te and 2.0 Å for Mo", "note": "The lattice lengths are the unstrained crystal's, and the bare levels the strained film's.", "bare_work_function_eV": 4.6}, "fit": "4 cells of MoTe₂(001) on 3 of Ni₂In₃(01-11), with [010] along [1-213], in 85.2 Å² and 108 atoms; the film is strained by +1.2% and −5.0% in the plane and +3.2% along its normal", "values": {"work_of_separation_J_per_m2": 0.77, "shortest_distance_across_A": 2.5, "contact_potential_eV": 0.3}, "standard_errors": {}, "definitions": {"work_of_separation_J_per_m2": "The energy to part the interface into two relaxed slabs, with the film still strained.", "shortest_distance_across_A": "The shortest distance between an atom of the substrate and one of the film.", "contact_potential_eV": "The film's work function less the substrate's, on the bare faces that join."}, "search": ["the learned potential PET-MAD, with D3's dispersion, relaxed 32 placings of 2 pairs of endings, and has a work of separation of 0.92 J/m² for this one", "Ni₂In₃ ends, before relaxing and in one cell of its face, in In, Ni at 0.4 Å, In at 1.0 Å, Ni at 1.6 Å", "MoTe₂ ends, before relaxing and in one cell of its face, in Te, Te at 0.6 Å, Mo₂ at 2.1 Å"], "other_endings": ["in the same DFT with MoTe₂ ending in another arrangement of the same planes, which ranks 0.00 J/m² behind: contact potential +0.30 eV and work of separation 0.77 J/m², with a bare work function of 4.60 eV for MoTe₂ and Te–Ni nearest across (its joined cell's furthest atom, of In, moved 0.51 Å)", "another pair of endings ties with the first, in this ranking or in the potential's alone, so its values could have come first"], "bonding": "shortest distance across 2.50 Å (Te–Ni, the film's atom first); contacts within 1.17 times their covalent radii and 0.7 Å of both atoms' shortest: Te–Ni 3.5 per nm² at 2.50–2.72 Å, Te–In 5.9 per nm² at 2.83–3.23 Å", "structure": {"cell_A": [[-2.189, 6.487, 0.0], [-10.943, -6.487, 0.0], [0.0, 0.0, 38.4]], "symbols": "In Ni In Ni In In Ni In Ni In In Ni In Ni In In Ni In Ni In In Ni In Ni In In Ni In Ni In In Ni In Ni In In Ni In Ni In In Ni In Ni In In Ni In Ni In In Ni In Ni In In Ni In Ni In Te Te Mo Mo Te Te Te Te Mo Mo Te Te Te Te Mo Mo Te Te Te Te Mo Mo Te Te Te Te Mo Mo Te Te Te Te Mo Mo Te Te Te Te Mo Mo Te Te Te Te Mo Mo Te Te", "substrate_atoms": 60, "positions_from_the_learned_potential_A": [[-4.37, 2.96, 7.02], [-6.56, 1.47, 7.5], [-4.37, 0.02, 7.66], [-2.19, -1.17, 8.46], [-6.56, 3.69, 8.85], [-6.57, 0.9, 10.02], [-4.38, -0.7, 10.38], [-4.38, 4.42, 10.94], [-6.56, 3.08, 11.56], [-4.38, 1.44, 11.9], [-4.39, -1.29, 13.06], [-4.39, 3.56, 13.43], [-6.57, 2.18, 14.02], [-4.38, 0.84, 14.6], [-2.21, -0.78, 14.98], [-4.44, 2.95, 16.13], [-6.55, 1.3, 16.5], [-8.74, 0.03, 17.23], [-2.12, -1.14, 17.57], [-6.5, 3.65, 18.02], [-10.94, -3.52, 7.02], [-2.19, 1.47, 7.5], [-10.94, -6.46, 7.66], [-10.94, -1.17, 8.46], [-2.19, 3.69, 8.85], [-2.19, 0.9, 10.02], [-2.19, 5.79, 10.38], [-10.94, -2.07, 10.94], [-2.19, 3.08, 11.56], [-10.94, -5.04, 11.9], [-2.2, 5.18, 13.06], [-10.93, -2.92, 13.4], [-2.21, 2.19, 13.99], [-10.94, -5.65, 14.53], [-10.93, -0.78, 14.96], [-10.95, -3.52, 15.98], [-2.2, 1.33, 16.42], [-4.4, 0.13, 17.4], [-10.92, -1.3, 17.67], [-2.16, 3.72, 17.62], [-6.56, -3.52, 7.02], [-8.75, -5.02, 7.5], [-8.75, 0.02, 7.66], [-6.56, -1.17, 8.46], [-8.75, -2.79, 8.85], [-10.94, 0.9, 10.02], [-8.75, -0.7, 10.38], [-6.56, -2.07, 10.94], [-8.75, -3.41, 11.56], [-8.75, 1.44, 11.9], [-8.72, -1.29, 13.07], [-6.55, -2.93, 13.43], [-8.73, -4.28, 14.0], [-8.74, 0.85, 14.6], [-6.54, -0.81, 15.04], [-6.54, -3.57, 16.18], [-10.88, 1.3, 16.43], [-10.86, -6.29, 17.2], [-6.59, -1.4, 17.62], [-8.95, -3.07, 17.92], [-6.11, 1.91, 31.38], [-2.54, 1.1, 30.82], [-6.2, 0.06, 29.4], [-4.55, 2.25, 29.2], [-8.2, 1.22, 27.8], [-4.63, 0.4, 27.23], [-7.1, -0.21, 24.29], [-4.43, 2.24, 23.67], [-6.82, 1.51, 22.27], [-2.46, 0.92, 22.07], [-4.86, 0.5, 20.67], [-2.58, 2.87, 20.29], [-12.13, 0.28, 31.38], [-8.56, -0.53, 30.82], [-12.22, -1.56, 29.4], [-10.57, 0.62, 29.2], [-1.09, -0.4, 27.8], [-10.65, -1.22, 27.23], [-1.98, 4.76, 24.17], [-10.5, 0.66, 23.53], [-12.79, -0.05, 22.04], [-8.55, -0.64, 21.98], [-10.88, -1.14, 20.34], [-8.46, 1.36, 20.16], [-5.02, -1.34, 31.38], [-3.64, 4.34, 30.82], [-7.29, 3.31, 29.4], [-3.45, -1.0, 29.2], [-7.11, -2.03, 27.8], [-5.73, 3.64, 27.23], [-5.86, -3.42, 24.16], [-3.41, -0.94, 23.82], [-5.81, -1.43, 22.31], [-3.69, 4.47, 22.13], [-6.02, 3.73, 20.91], [-1.46, -0.39, 19.98], [-11.04, -2.96, 31.38], [-7.47, -3.77, 30.82], [-11.12, -4.8, 29.4], [-9.47, -2.62, 29.2], [-2.18, 2.84, 27.8], [-9.56, -4.47, 27.23], [-0.8, 1.48, 24.03], [-9.44, -2.58, 23.67], [-11.78, -3.04, 22.15], [-7.48, -3.63, 22.04], [-9.8, -4.31, 20.63], [-7.18, -1.84, 20.03]], "relaxed_positions_A": [[-4.37, 2.96, 7.02], [-6.56, 1.47, 7.5], [-4.37, 0.02, 7.66], [-2.19, -1.17, 8.46], [-6.56, 3.69, 8.85], [-6.57, 0.9, 10.02], [-4.38, -0.7, 10.38], [-4.38, 4.42, 10.94], [-6.56, 3.08, 11.56], [-4.38, 1.44, 11.9], [-4.39, -1.29, 13.08], [-4.4, 3.57, 13.44], [-6.57, 2.18, 14.01], [-4.39, 0.86, 14.61], [-2.21, -0.75, 15.01], [-4.42, 2.97, 16.13], [-6.54, 1.37, 16.48], [-8.73, 0.07, 17.24], [-2.12, -1.08, 17.64], [-6.5, 3.67, 18.0], [-10.94, -3.52, 7.02], [-2.19, 1.47, 7.5], [-10.94, -6.46, 7.66], [-10.94, -1.17, 8.46], [-2.19, 3.69, 8.85], [-2.19, 0.9, 10.02], [-2.19, 5.79, 10.38], [-10.94, -2.07, 10.94], [-2.19, 3.08, 11.56], [-10.94, -5.04, 11.9], [-2.2, 5.19, 13.08], [-10.95, -2.92, 13.41], [-2.21, 2.19, 13.99], [-10.94, -5.62, 14.55], [-10.93, -0.75, 15.0], [-10.95, -3.49, 16.01], [-2.21, 1.37, 16.44], [-4.43, 0.16, 17.42], [-10.92, -1.27, 17.78], [-2.17, 3.78, 17.63], [-6.56, -3.52, 7.02], [-8.75, -5.02, 7.5], [-8.75, 0.02, 7.66], [-6.56, -1.17, 8.46], [-8.75, -2.79, 8.85], [-10.94, 0.9, 10.02], [-8.75, -0.7, 10.38], [-6.56, -2.07, 10.94], [-8.75, -3.41, 11.56], [-8.75, 1.44, 11.9], [-8.73, -1.28, 13.09], [-6.56, -2.93, 13.43], [-8.74, -4.28, 14.0], [-8.75, 0.88, 14.61], [-6.54, -0.79, 15.07], [-6.54, -3.54, 16.16], [-10.88, 1.35, 16.44], [-10.86, -6.24, 17.22], [-6.61, -1.43, 17.68], [-8.93, -3.01, 17.91], [-5.8, 1.94, 31.53], [-2.23, 1.13, 30.98], [-5.88, 0.1, 29.56], [-4.23, 2.28, 29.36], [-7.88, 1.26, 27.96], [-4.32, 0.44, 27.39], [-7.03, -0.27, 24.34], [-4.47, 2.21, 23.74], [-6.84, 1.5, 22.35], [-2.45, 0.95, 22.13], [-4.81, 0.46, 20.77], [-2.51, 2.83, 20.27], [-11.82, 0.32, 31.53], [-8.25, -0.49, 30.98], [-11.9, -1.52, 29.56], [-10.25, 0.66, 29.36], [-0.77, -0.37, 27.96], [-10.34, -1.18, 27.39], [-1.93, 4.71, 24.22], [-10.51, 0.62, 23.55], [-12.86, -0.0, 22.16], [-8.48, -0.66, 22.06], [-10.85, -1.19, 20.49], [-8.44, 1.31, 20.21], [-4.7, -1.3, 31.53], [-3.32, 4.38, 30.98], [-6.98, 3.35, 29.56], [-3.14, -0.96, 29.36], [-6.79, -1.99, 27.96], [-5.41, 3.68, 27.39], [-5.88, -3.48, 24.26], [-3.4, -1.01, 23.82], [-5.76, -1.55, 22.37], [-3.61, 4.36, 22.15], [-5.96, 3.67, 20.91], [-1.47, -0.44, 20.06], [-10.72, -2.92, 31.53], [-7.15, -3.73, 30.98], [-10.81, -4.76, 29.56], [-9.16, -2.58, 29.36], [-1.87, 2.88, 27.96], [-9.24, -4.43, 27.39], [-0.82, 1.4, 24.21], [-9.44, -2.62, 23.71], [-11.78, -3.24, 22.26], [-7.45, -3.64, 22.09], [-9.74, -4.35, 20.66], [-7.15, -1.85, 20.09]], "largest_force_eV_per_A": 0.057}, "notes_on_the_results": {"warnings": ["MoTe₂ has few states at its Fermi level, which its faces, strain or doping can therefore move, and it's calculated without spin–orbit coupling."]}, "run_times": ["structure search with the learned potential PET-MAD and D3 (108 atoms): 171 s on 16 vCPUs (Intel Xeon).", "r²SCAN+rVV10 relaxation of a slab in our DFT code, 5 runs (48 to 108 atoms): 85 to 1,717 s each on 16 vCPUs (Intel Xeon).", "r²SCAN+rVV10 single point of a slab in our DFT code, 3 runs (60 to 108 atoms): 127 to 754 s each on 60 vCPUs (AMD EPYC, Intel Xeon).", "r²SCAN+rVV10 single point of a slab in our DFT code, 2 runs (48 atoms): 140 to 150 s each on 16 vCPUs (AMD EPYC, Intel Xeon)."]}